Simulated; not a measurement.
{"formula": "MgSnMoO6", "space_group": "P4_2nm", "property": "refractive index and optical absorption", "method": {"name": "r²SCAN by independent particles, moved to HSE06's gap, without excitons, local fields, phonons or spin–orbit coupling", "program": "dft", "known_error": "In our tests on 54 crystals with direct gaps over 1.2 eV, it missed the refractive index measured below the gap by 3% on average, while Abbe numbers were about a quarter too high, and absorption near the edge was often only half the measured."}, "notes": ["The onsets share the error of HSE06's gap. In our tests on 25 oxides of early transition metals to which it gave 2 to 4 eV, HSE06 missed the measured gap, mostly an edge of absorption, by 0.4 eV on average, and was usually too wide.", "The remaining notes are on the crystal's structure and ground state.", "The gap in r²SCAN is typically 20 to 30% too narrow, by our tests."], "structure": {"cell": {"a": 4.719, "c": 9.175}, "sites": [["Mg", "2a", 0, 0, 0], ["Sn", "2a", 0, 0, 0.3296], ["Mo", "2a", 0, 0, 0.6678], ["O", "4c", 0.1892, 0.1892, 0.508], ["O", "4c", 0.1936, 0.1936, 0.8175], ["O", "4c", 0.2102, 0.2102, 0.1674]], "relaxed_in": "r²SCAN", "starting_structure": "a calculated one from the Alexandria database"}, "values": {"refractive_index_at_long_wavelengths": 2.28, "electronic_permittivity": 5.19, "refractive_index_at_589_nm": 2.41, "refractive_index_at_589_nm_by_polarisation": {"across c": 2.37, "along c": 2.47}, "birefringence_at_long_wavelengths": 0.102, "birefringence_at_589_nm": 0.095, "abbe_number": null, "onset_of_direct_absorption_at_1_per_μm_eV": 3.21, "onset_above_band_gap_eV": 0.7, "onset_of_direct_absorption_at_10_per_μm_eV": 3.87, "direct_absorption_at_589_nm_per_μm": 0, "efficiency_of_an_ideal_solar_cell_0.5_μm_thick_by_direct_absorption_percent": 2.6}, "ground_state": {"method": "r²SCAN", "program": "dft", "energy_above_hull_meV_per_atom": 110, "magnetic_order": "none"}, "notes_on_the_results": {"notes": ["Every transition is moved up by 0.99 eV, which makes the least direct gap 2.50 eV, as in HSE06. That is also its band gap.", "The transition across r²SCAN's least direct gap, at Γ, is forbidden or nearly so: its Kane energy 2|p|²/m is under 0.01 eV. The first transition at that point whose mean Kane energy is 1 eV or more lies 1.99 eV higher.", "Direct absorption that is under 1 per μm, but can still matter in a thick piece, begins at the least direct gap of 2.50 eV.", "Some polarisation reaches 1 per μm at 3.18 eV, and at 3.57 eV all of them do, a spread of 0.39 eV. By axis, it is first reached at 3.18 eV across c and 3.57 eV along c.", "Up to 10 eV, the mean ε₂, smoothed by 0.1 eV, has peaks of 14 at 4.7 eV, 3.0 at 7.6 eV and 4.6 at 9.7 eV.", "The mean index rises by 0.1120 from 656 to 486 nm, for an Abbe number of 12.6, which doesn't count, since the crystal absorbs at or near those wavelengths.", "Sunlight (AM1.5G) offers 6.2 mA/cm² above the band gap of 2.50 eV, of which a film 500 nm thick on a mirror, with no reflection at its front, absorbs 1.3. With only the radiative loss of a perfect absorber with that gap, a film's efficiency would be 2.6%."]}, "run_times": {"this_property": ["HSE06 single point with band energies (18 atoms, 75 k-points, bands at 4 k-points): 27 s on 16 vCPUs (AMD EPYC).", "r²SCAN single point with independent-particle optics (18 atoms, 72 k-points, 132 bands, k·p interpolation between the k-points): 54 s on 4 vCPUs (AMD EPYC).", "r²SCAN single point with independent-particle optics (18 atoms, 72 k-points, 1 k-point for the optics, 35 empty bands): 21 s on 4 vCPUs (AMD EPYC).", "Together these used 12 vCPU-minutes."]}}